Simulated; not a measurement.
{"formula": "Ce(SeO3)2", "space_group": "P2_1/c", "property": "elastic stiffness", "method": {"name": "r²SCAN, from the stresses under strains of about 1% with the atoms relaxed, at 0 K", "program": "dft", "known_error": "In our tests of r²SCAN on semiconductors and insulators without moments, the bulk modulus was typically 6% from the measured one (167 crystals), and the shear modulus 4%, mostly too high (57)."}, "notes": ["The constants are the independent ones, in Voigt's notation, with x along a and y in the plane of a and b.", "The first three moduli are a polycrystal's, as Hill's means of Reuss's and Voigt's bounds, and they give the sound speeds and the Debye temperature. The hydrostatic bulk modulus is a single crystal's, in the limit of zero pressure. The minimum conductivity is Cahill's estimate of what vibrations alone would carry in the same solid fully disordered, at high temperature, and isn't the crystal's.", "An elastically stable crystal can still have unstable vibrations.", "The remaining notes are on the crystal's structure and ground state.", "The gap in r²SCAN is typically 20 to 30% too narrow, by our tests."], "caution": "The crystal's structure or ground state is in some doubt; see the notes after the results.", "structure": {"cell": {"a": 7.079, "b": 10.745, "c": 8.638, "beta": 125.59}, "sites": [["Ce", "4e", 0.247, 0.0962, 0.4875], ["Se", "4e", 0.1891, 0.7154, 0.9283], ["Se", "4e", 0.2843, 0.0725, 0.0688], ["O", "4e", 0.0041, 0.6011, 0.9095], ["O", "4e", 0.0534, 0.7431, 0.1988], ["O", "4e", 0.1558, 0.0873, 0.1852], ["O", "4e", 0.3861, 0.6062, 0.9579], ["O", "4e", 0.4117, 0.2155, 0.1166], ["O", "4e", 0.4775, 0.0187, 0.7865]], "relaxed_in": "r²SCAN", "starting_structure": "a calculated one from the Materials Project"}, "values": {"bulk_modulus_GPa": 43.7, "shear_modulus_GPa": 26.5, "young_modulus_GPa": 66.2, "poisson_ratio": 0.25, "elastically_stable": true, "elastic_constants_GPa": {"C11": 123, "C12": 34.4, "C13": 22.8, "C22": 87.8, "C23": 29.4, "C33": 48.3, "C44": 34.9, "C55": 21.0, "C66": 28.9, "C15": 8.2, "C25": 9.6, "C35": 3.8, "C46": 6.1}, "density_g_per_cm3": 4.9, "hydrostatic_bulk_modulus_GPa": 39.3, "bulk_modulus_bounds_GPa": [39.3, 48.1], "shear_modulus_bounds_GPa": [24.6, 28.5], "universal_anisotropy_index": 1.0, "bulk_over_shear_modulus": 1.65, "young_moduli_along_x_y_z_GPa": [105, 64.3, 37.3], "linear_compressibilities_along_x_y_z_per_TPa": [4.16, 5.09, 16.2], "longitudinal_sound_speed_km_per_s": 4.02, "transverse_sound_speed_km_per_s": 2.33, "mean_sound_speed_km_per_s": 2.58, "debye_temperature_K": 313, "minimum_lattice_thermal_conductivity_W_per_m_K": 0.8}, "ground_state": {"method": "r²SCAN", "program": "dft", "energy_above_hull_meV_per_atom": 0, "magnetic_order": "none"}, "notes_on_the_results": {"notes": ["The remaining notes are on the crystal's structure and ground state.", "Learned potentials relaxed some other structures of this formula and put them higher, and DFT didn't calculate them, so one may still be lower."]}, "run_times": {"this_property": ["r²SCAN relaxation in a fixed cell for the elastic constants, 9 runs (36 atoms, 40 k-points): from 24 s (4 steps) to 1.9 min (6 steps) on 16 vCPUs, summing to 7.1 min."]}}